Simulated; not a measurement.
{"formula": "Ca3RhPd2", "space_group": "Cmmm", "property": "electric field gradients and quadrupole couplings", "method": {"name": "r²SCAN", "program": "our DFT code", "known_error": "In our tests on 74 crystals, 83 quadrupole couplings of various elements lay typically 10% from the measured ones, and within 25% four times in five, though small ones can be far off."}, "notes": ["The gradients are for atoms at rest. Vzz is the tensor's principal value of largest size. A coupling is the size of eQVzz/h, for the isotope's tabulated quadrupole moment Q (Stone, IAEA, INDC(NDS)-0833, 2021). A site's number counts its element's sites in the structure's order."], "caution": "Some of these results are doubtful; see the notes after them.", "values": {"sites": {"Ca1": {"Vzz_1e21_V_per_m2": -0.4, "asymmetry": 0.18, "Vzz_axis": "along b", "isotope": "43Ca", "quadrupole_coupling_size_MHz": 0.391, "highest_NQR_line_MHz": 0.083}, "Ca2": {"Vzz_1e21_V_per_m2": 0.38, "asymmetry": 0.64, "Vzz_axis": "at 71° to its shortest bond (to Rh)", "isotope": "43Ca", "quadrupole_coupling_size_MHz": 0.372, "highest_NQR_line_MHz": 0.076}, "Rh": {"Vzz_1e21_V_per_m2": 0.93, "asymmetry": 0.55}, "Pd1": {"Vzz_1e21_V_per_m2": 1.7, "asymmetry": 0.23, "isotope": "105Pd", "quadrupole_coupling_size_MHz": 27.1, "highest_NQR_line_MHz": 8.03}, "Pd2": {"Vzz_1e21_V_per_m2": null}, "Pd3": {"Vzz_1e21_V_per_m2": -2.12, "asymmetry": 0.26, "isotope": "105Pd", "quadrupole_coupling_size_MHz": 33.9, "highest_NQR_line_MHz": 10.0}}}, "structure": {"cell": {"a": 4.919, "b": 14.724, "c": 6.879}, "sites": [["Ca", "4k", 0, 0, 0.2462], ["Ca", "8n", 0, 0.3315, 0.2445], ["Rh", "4i", 0, 0.1661, 0], ["Pd", "2b", 0.5, 0, 0], ["Pd", "2c", 0.5, 0, 0.5], ["Pd", "4j", 0, 0.1653, 0.5]], "relaxed_in": "r²SCAN", "starting_structure": "a calculated one from the Alexandria database"}, "ground_state": {"method": "r²SCAN", "program": "our DFT code", "energy_above_hull_meV_per_atom": 56, "magnetic_order": "none"}, "notes_on_the_results": {"notes": ["In 10²¹ V/m², Vzz comes out as −0.38 (asymmetry 0.04) at Pd2. That isn't given as a value, since it changes much with the k-points.", "At Ca1, a coarser mesh of k-points changes the gradient by 9%.", "At Ca2, a coarser mesh of k-points changes the gradient by 8%.", "The gradient at Pd1 and Pd3 is what is left of large parts that cancel. In our repeats of gradients over 0.3 × 10²¹ V/m² that passed our other checks, our DFT code's and VASP's sizes differed by over a quarter at 3 of 36 sites of Pd and 12 of 55 of Pt.", "At Rh, Pd1 and Pd3, a coarser mesh of k-points may change the gradient by up to a quarter, or by 0.04 × 10²¹ V/m² where it is small."]}, "run_times": {"this_property": ["Our DFT code, r²SCAN single point with electric field gradients, 2 runs (12 atoms): 11 s (360 k-points) and 17 s (756 k-points) on 16 vCPUs (AMD EPYC)."]}}